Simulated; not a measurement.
{"formula": "Yb2Ge2O7", "space_group": "Fd-3m", "property": "magnetic ordering temperature, exchange couplings and magnons", "method": {"name": "r²SCAN fit to collinear orders' energies, with a classical Monte Carlo", "program": "The DFT code and UppASD 6.0.2", "known_error": "Our tests had too few crystals with such spins to give its error."}, "notes": ["These values belong to the calculated collinear order, which may well not be the real one, and another order would have others.", "The couplings are from the energies of collinear orders, with the relaxed crystal held. 10 runs were made, in cells of up to 44 atoms. The k-meshes have 36 to 125 points.", "The Curie–Weiss temperature is much rougher than an ordering temperature, and can have the wrong sign where couplings compete.", "With the same couplings, quantum spins S would have mean-field and Curie–Weiss temperatures (S + 1)/S times as large as these classical ones.", "The remaining notes are on the crystal's structure and ground state.", "r²SCAN binds trivalent Yb too weakly, by about 0.6 eV for each Yb atom beyond its usual error, and divalent YbCl₂ by 0.4, in our tests against measurement. It also puts Yb's filled 4f levels too high, which narrows the gap of a compound of divalent Yb or closes it.", "Beside the open 4f shell of trivalent Ce, Eu or Yb, the gap in r²SCAN usually opens at the 4f levels, and was 4 to 8 times too narrow in our tests on five oxides.", "With spin–orbit coupling a gap in r²SCAN is usually too narrow, so it needn't be nearer the real one than the gap without.", "r²SCAN can choose the wrong magnetic order, or give one to a crystal that really has none."], "caution": "Some of these results are doubtful; see the notes after them.", "structure": {"origin_choice": 2, "cell": {"a": 9.83}, "sites": [["Yb", "16c", 0, 0, 0], ["Ge", "16d", 0.5, 0.5, 0.5], ["O", "8a", 0.125, 0.125, 0.125], ["O", "48f", 0.4222, 0.125, 0.125]], "relaxed_in": "r²SCAN", "starting_structure": "a measured one from the Crystallography Open Database"}, "values": {"curie_temperature_K": null}, "measured": ["The measured magnetic order is antiferromagnetic, in a Γ₅ pattern, with k = (0, 0, 0), at 0.05 K, by neutron diffraction, on a powder (Hallas et al., arXiv:1602.03833, 2016).", "The measured Néel temperature is 0.57 K, by muon spin relaxation, on a pressed pellet (Hallas et al., arXiv:1602.03833, 2016).", "A real order can be non-collinear, or repeat over a longer distance than any of the few arrangements that are calculated."], "ground_state": {"method": "r²SCAN", "program": "dft", "energy_above_hull_meV_per_atom": 0, "magnetic_order": "ferromagnetic", "kind_of_order_is_decided_in_this_method": false}, "notes_on_the_results": {"notes": ["Because of the f moments of Yb, none of the figures below is given as a value.", "They are fitted to E = −Σ J e·e over pairs of unit vectors, so a positive J favours parallel spins. There are 4 couplings, out to 7.0 Å, which take in those of longer bonds. Of the couplings, 2 are too small to tell from none, and taken as none. The fit misses the energies by 0.03 meV per spin, where those energies span 1.7 meV per spin. So large a misfit could hide weak couplings that matter, so the results are rough. The spins are Yb 1.0 μB, by the orders' net moments. Spin–orbit coupling is left out, and the functional describes the f moments of Yb badly, so what follows may be far from the truth.", "The chief couplings in meV, each with the first atom's number of such neighbours: Yb–Yb +0.43 (6 at 3.48 Å), −0.13 (6 at 6.95 Å).", "All of one atom's couplings add up to: Yb +1.81 meV.", "Cooled in UppASD, the model ends in a spiral or canted state, 0.08 meV per spin below this order. That gain is 7.8% of the cooled state's energy. In that state the Yb–Yb pairs at 3.48 Å that are parallel in this order have a mean cosine of +0.66, and the Yb–Yb pairs at 6.95 Å that are parallel in this order have a mean cosine of −0.33.", "In a classical Monte Carlo (UppASD) the cooled state orders at 1.8 K, against 7.7 K in mean field. That state isn't the collinear order that was calculated. The Curie–Weiss temperature is +7.0 K for these classical spins.", "The remaining notes are on the crystal's structure and ground state.", "The magnetic order is undecided, since the lowest states are too close to rank with confidence.", "The gap depends on the order: in r²SCAN and on the same k-points, another state, with opposed spins and no net moment, has a gap that is 0.08 eV wider."]}, "run_times": {"this_property": ["r²SCAN single point, 9 runs (spin-polarised): from 44 s (22 atoms, 5×5×5 k-mesh) to 4.2 min (44 atoms, 49 k-points) on 16 vCPUs (AMD EPYC), summing to 15 min.", "r²SCAN single point (22 atoms, 5×5×5 k-mesh, spin-polarised): 58 s on 4 vCPUs (AMD EPYC).", "UppASD, classical Heisenberg Monte Carlo temperature scan with the model's ground state (4 spins and 24 couplings per cell, supercells of some thousands of spins): 26 s on 16 vCPUs (Intel Xeon).", "Together these used 4.1 vCPU-hours."]}}